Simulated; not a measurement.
{"formula": "ScCuGe", "space_group": "P6_3/mmc", "property": "band gap", "method": {"name": "HSE06, without phonons or spin–orbit coupling", "program": "dft", "known_error": "In our tests HSE06 closed several narrow gaps, of up to 0.3 eV, and an optical one of 0.75 eV. A zero can also be false where the real crystal has a lower symmetry."}, "caution": "The crystal's structure or ground state is in some doubt; see the notes after the results.", "structure": {"cell": {"a": 4.111, "c": 6.762}, "sites": [["Sc", "2a", 0, 0, 0], ["Cu", "2c", "1/3", "2/3", 0.25], ["Ge", "2d", "1/3", "2/3", 0.75]], "relaxed_in": "r²SCAN", "starting_structure": "a calculated one from the Open Quantum Materials Database"}, "values": {"band_gap_eV": 0.0}, "ground_state": {"method": "r²SCAN", "program": "dft", "energy_above_hull_meV_per_atom": 56, "band_gap_eV": 0.0, "magnetic_order": "none"}, "notes_on_the_results": {"notes": ["The remaining notes are on the crystal's structure and ground state.", "The crystal lies 56 meV per atom above another structure of this formula, one built by analogy with a form of ScAuGe, in space group P6_3mc.", "Another structure of this formula, one from the Materials Project in space group P-62m, lies 54 meV per atom below the crystal."]}, "run_times": {"this_property": ["HSE06 single point with band energies (6 atoms, 196 k-points, bands at 5 k-points): 32 s on 16 vCPUs (Intel Xeon)."]}}